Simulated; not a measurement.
{"step": "CoI2* → CoI* + I*", "face": "CoSi₂(110)", "about": "Part of a network of reactions for the thermal atomic layer deposition of CoSi2 on itself. The slab was cut from the crystal at rev-vdW-DF2's lattice (a = 5.349 Å), and is 7.6 Å thick, with its lowest 60% of atoms held and Co and Si outermost. In rev-vdW-DF2 its surface energy is 16% above that of the lowest face that was tried, (111), at chemical potentials midway between those of the film's equilibria with its two neighbouring solids. In rev-vdW-DF2's tests of this slab with Cl, CO and an adatom, a finer k-mesh than the energies' moved an energy of adsorption by up to 0.03 eV (1.8%), a wider cell (where the site was the same) by 0.02 eV (1.3%), and more held layers by 0.03 eV (1.8%), where the percentages are of those energies' mean size.", "method": "Plane-wave PAW DFT in our DFT code. rev-vdW-DF2 made the structures and vibrations, from starts that learned potentials proposed, and r²SCAN+rVV10, optB88-vdW and RPBE are single points on those structures. optB88-vdW is close kin to rev-vdW-DF2, so their agreement shows little, and RPBE has no dispersion, so it binds large fragments too weakly. A star marks what is adsorbed. Each fragment is alone in its cell on a clean face, where a film that grows is crowded and rough. Energies are electronic, with no zero-point energy unless they say so. The slab is Co30Si60, with its lowest 54 atoms held, in a cell of 1.21 nm² by 22.5 Å, with a dipole correction. Its k-mesh is 2×2 shifted for structures and 3×3 shifted for energies, which are extrapolated from a Gaussian smearing of 0.2 eV. Each energy had a search for lower electronic states. rev-vdW-DF2's also tested for a magnet, and the other methods have spin only where it found one. Wavenumbers are with the slab held still, so by the reduced mass the stretch of a bond to one of its atoms is too low, by up to about half where that atom is much the lighter. Reactants and products are each at their lowest found, and apart, from runs that aren't among those timed here. Atoms count as bonded within 1.22 times the sum of their covalent radii plus 0.1 Å, and hollows of different stacking aren't told apart.", "search": "The learned potential PET-MAD began 18 scans and 40 guesses with the bonds half made, and refined the lowest, which it also tried at 24 other places. Another learned potential climbed from 32 copies of the lowest tops. DFT tried 3 of the lowest paths, and a lower one may exist. Moves between sites and conformers are taken to be faster than the step. One calculator jumped between all these structures, which is the likely cause of any warning on its trajectory's energy.", "known_errors": ["Against 15 barriers of small molecules on Ru, Rh, Ir and NiAl, derived from measurements (three are those of functionals that match molecular beams, one of them RPBE), the mean absolute error was 0.41 eV (46% of the mean size) in rev-vdW-DF2, 0.50 (55%) in r²SCAN+rVV10, 0.35 (39%) in optB88-vdW and 0.16 (18%) in RPBE. On average rev-vdW-DF2 put the 7 from the gas 0.56 eV (77%) too low, the 5 splittings on the surface 0.29 eV (31%) too low and the 3 recombinations 0.28 eV (22%) too high. In rev-vdW-DF2, 29 differences between them of over 0.2 eV (0.87 on average) were 58% off, and 86% had the right sign. So rev-vdW-DF2 missed our pass mark (0.2 eV and 25%, with differences under 50% off and 85% right in sign). RPBE met it. Trends between faces are barely tested. No measured case had a halogen, a precursor or a large ligand, or was on Mo or a silicide.", "In all 26 whole reactions that were checked against tabulated enthalpies (of metal halides, carbonyls and RuO₄), all four methods put the way from the gaseous precursor to the film too far uphill, by a mean 1.6 to 1.9 eV a molecule (47% to 57% of the mean size). Their spread doesn't show this error, and how it's shared among the steps is unknown.", "A random 162 steps were searched again on PET-MAD alone, about three times as hard and from another seed. In rev-vdW-DF2 its top was over 0.1 eV lower (about 14% of a typical barrier) in 24, and that much higher in 11. Only 10 of the lower ones were converged saddles that lead to the products, and those were at most 0.5 eV lower.", "As a test of the program alone, VASP made r²SCAN+rVV10 single points on the same structures for 1099 steps of smaller fragments without spin. Its barriers differed from our DFT code's by a mean 0.004 eV (0.6% of their mean size), and by at most 0.03."], "outcome": "The top is a saddle that was converged on DFT's forces, with a negative curvature along its mode. DFT relaxations from its two sides gave the structures before and after it. Those could stop at 0.05 eV/Å, so either may be a shelf and no true minimum. It's the highest point of a path of several stages, not all of which DFT followed. An earlier saddle, 0.01 eV lower in rev-vdW-DF2, changes how the reactants are bound, and this top is from a further search that began beyond it.", "top_above_the_reactants_eV": {"rev-vdW-DF2": 0.08, "r²SCAN+rVV10": -0.12, "optB88-vdW": 0.13, "RPBE": 0.09, "range": "0.25 eV, 238% of their mean size (0.25 eV without RPBE)"}, "reaction_energy_eV": {"rev-vdW-DF2": -1.03, "r²SCAN+rVV10": -1.34, "optB88-vdW": -0.89, "RPBE": -0.99, "range": "0.45 eV, 42% of their mean size (0.45 eV without RPBE)", "signs": "agree"}, "rates": {"about": "By transition-state theory, at kT/h over the highest in free energy of the top and the two sides, with no tunnelling, diffusion or count of equivalent paths. Where two fragments meet, a constant is per site, and is to be multiplied by both coverages. The adsorbate's atoms vibrate harmonically on a rigid slab, with imaginary modes and those under 50 cm⁻¹ raised to that, which understates the entropy of what is loosely bound.", "°C": [200, 300, 400], "forward": {"rev-vdW-DF2_zero_point_change_to_the_top_eV": -0.01, "rev-vdW-DF2_prefactor_over_the_top_at_300_°C_per_s": "5.3e+12", "log10_rate_constant_per_s": {"rev-vdW-DF2": [12.0, 12.2, 12.3], "r²SCAN+rVV10": [13.0, 13.1, 13.1], "optB88-vdW": [11.5, 11.7, 11.9], "RPBE": [11.9, 12.0, 12.2], "range": [1.5, 1.4, 1.2], "range_without_RPBE": [1.5, 1.4, 1.2]}}, "backward": {"rev-vdW-DF2_zero_point_change_to_the_top_eV": -0.01, "rev-vdW-DF2_prefactor_over_the_top_at_300_°C_per_s": "4.2e+12", "log10_rate_constant_per_s": {"rev-vdW-DF2": [1.0, 3.0, 4.5], "r²SCAN+rVV10": [-1.3, 1.2, 3.1], "optB88-vdW": [1.9, 3.8, 5.1], "RPBE": [1.2, 3.2, 4.6], "range": [3.2, 2.6, 2.0], "range_without_RPBE": [3.2, 2.6, 2.0]}}}, "in_rev-vdW-DF2": {"apart": {"CoI2*": "Co to 2 Co and 4 Si; I to 1 Co (×2)", "CoI*": "Co to 4 Co and 6 Si; I to 1 Co", "I*": "I to 1 Co and 1 Si"}, "along_the_path": {"before": {"eV_against_the_top_on_the_structures_mesh": -0.07, "parting_Co1–I2_Å": 2.62, "bonded": "Co to 2 Co and 4 Si; I to 1 Co (×2)"}, "top": {"eV_against_the_top_on_the_structures_mesh": 0.0, "parting_Co1–I2_Å": 2.76, "bonded": "Co to 3 Co and 6 Si; I to 1 Co (×2)"}, "after": {"eV_against_the_top_on_the_structures_mesh": -0.95, "parting_Co1–I2_Å": 4.71, "bonded": "Co to 4 Co and 6 Si; I to 1 Co and 1 Si (×2)"}}, "at_the_top": {"bonds_to_the_slab_Å": {"Co1–Si(s)": [2.3, 2.31, 2.65, 2.67, 2.78, 2.78], "Co1–Co(s)": [2.67, 2.67, 2.75], "I2–Co(s)": [2.59], "I3–Co(s)": [2.59]}, "own_bonds_Å": {"Co1–I2": 2.76, "Co1–I3": 2.75}, "bader_charge_e": -0.43, "bader_charges_e": {"Co1": 0.02, "I2": -0.22, "I3": -0.22}, "work_function_eV": {"clean": 5.09, "with_it": 5.07}, "d_band_centre_of_the_bonded_atoms_when_clean_eV": -1.27, "moment_of_the_cell_μB": 0.65, "largest_move_of_a_slab_atom_Å": 0.17, "wavenumbers_cm-1": "56i 24 36 39 73 111 113 151 173", "structure_Å": "Co1 0.00 0.00 0.49; I2 1.69 0.80 2.52; I3 -1.81 -0.46 2.51; Co(s) 0.51 -1.44 -1.80; Si(s) 1.20 0.75 -1.91; Si(s) -1.41 -0.16 -1.90; Co(s) -2.58 -0.55 0.04; Co(s) 2.35 1.18 0.04; Si(s) -0.78 -2.11 0.00; Si(s) -1.97 1.70 -0.01; Si(s) 1.94 -1.15 0.00; Si(s) 0.49 2.57 -0.01"}}, "notes": ["In r²SCAN+rVV10 the top lies below the reactants or the products, so the barrier is only the rise to the higher of those."], "run_times": ["a search for a fragment's poses with the learned potential PET-MAD (93 atoms): 552 s on 16 vCPUs (Intel Xeon).", "a search for a step's saddles with the learned potential PET-MAD, 2 runs (93 atoms): 920 to 2,794 s each on 16 vCPUs (AMD EPYC, Intel Xeon).", "rev-vdW-DF2 search for a saddle and its ends in our DFT code, with the learned potential PET-MAD choosing the steps, 4 runs (93 atoms): 1,267 to 2,436 s each on 16 vCPUs (Intel Xeon).", "rev-vdW-DF2 relaxation of a slab in our DFT code (90 atoms): 25 s on 16 vCPUs (AMD EPYC).", "rev-vdW-DF2 single point on a slab in our DFT code, with a search for lower electronic states, 3 runs (90 to 93 atoms): 28 to 221 s each on 16 vCPUs (AMD EPYC).", "r²SCAN+rVV10 single point on a slab in our DFT code, with a search for lower electronic states, 2 runs (90 to 93 atoms): 234 to 636 s each on 16 vCPUs (Intel Xeon).", "optB88-vdW single point on a slab in our DFT code, with a search for lower electronic states, 2 runs (90 to 93 atoms): 46 to 259 s each on 16 vCPUs (AMD EPYC, Intel Xeon).", "RPBE single point on a slab in our DFT code, with a search for lower electronic states, 2 runs (90 to 93 atoms): 50 to 541 s each on 16 vCPUs (Intel Xeon).", "searches for saddles and their ends with a learned potential, and not DFT (93 atoms): 26 s on one shared H100.", "rev-vdW-DF2 force constants of an adsorbate by finite differences in our DFT code (93 atoms): 629 s on 16 vCPUs (Intel Xeon)."]}